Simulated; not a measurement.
{"formula": "CuMg2GaS4", "space_group": "I-42m", "property": "point defect", "of": {"defect": "Al on Mg's site"}, "method": {"name": "r²SCAN supercell at one k-point, searched from several starting structures in PBEsol, corrected for its size, and set against HSE06's band edges", "program": "VASP 6.6.1, with our DFT code for the band edges and the permittivity, and pydefect 0.10.1 for the correction", "known_error": "Twenty donors' levels were 0.15 eV from measured ones on average, but the seven deeper than 0.1 eV were 0.4 off and the worst 1.4; formation energies were 0.5 eV off for Schottky and Frenkel pairs, nearly all in halides, and a like calculation of neutral oxygen vacancies was 0.8 eV off."}, "notes": ["Charges from +1 to −1 were calculated, in a supercell of 48 atoms whose images lie 10.3 Å apart. There, at one mean-value k-point, away from Γ, VASP relaxed eleven defect structures with PBEsol, and then, with r²SCAN, the best at each charge that the defect held. A relaxation stops, often at its first step in the second functional, once it is predicted to gain under 4 meV more in the first or 8 meV in the second, and that gain is counted. One that runs out of steps may have up to 50 meV left. The size correction (after Kumagai and Oba) uses a static permittivity of 7.5 to 7.7 by axis.", "The remaining notes are on the crystal's structure and ground state.", "r²SCAN puts Cu's and Ag's filled d levels too high, so such a compound's gap is typically 0.6 to 1.1 eV too narrow, and can close."], "caution": "Some of these results are doubtful; see the notes after them.", "structure": {"cell": {"a": 5.494, "c": 10.919}, "sites": [["Cu", "2a", 0, 0, 0], ["Mg", "4d", 0, 0.5, 0.25], ["Ga", "2b", 0, 0, 0.5], ["S", "8i", 0.2464, 0.2464, 0.384]], "relaxed_in": "r²SCAN", "starting_structure": "a calculated one, made by putting other elements into a structure from the Materials Project or the Crystallography Open Database and relaxing it with the learned potential PET-OMat"}, "values": {"host_band_gap_eV": 2.96, "stable_charges": [1, 0], "further_charges_may_be_stable": true, "transition_levels": [{"charges": "+1/0", "above_valence_band_eV": null, "below_conduction_band_eV": null}], "formation_energy_with_fermi_level_at_valence_band_top_eV": {"+1": -1.39, "0": null, "-1": 4.17}, "formation_energy_with_fermi_level_in_mid_gap_eV": 0.09, "growth_for_these_energies": {"favours_the_defect": "most", "chemical_potentials_from_elements_at_0_K_eV": {"Al": -1.34, "Mg": -2.1}, "in_equilibrium_with": ["the phases into which the crystal would decompose, in its place", "solid MgS from the Materials Project", "solid CuGaS₂ from the Materials Project", "solid Cu₃Ga from the Materials Project", "solid GaS from the Materials Project", "solid MgAl₂S₄ from the Materials Project"]}, "unpaired_electrons": {"+1": 0, "0": 1}}, "ground_state": {"method": "r²SCAN", "program": "our DFT code", "energy_above_hull_meV_per_atom": 38, "magnetic_order": "none"}, "notes_on_the_results": {"notes": ["Aligned by the mean electrostatic potential, HSE06's valence-band top lies 0.77 eV below r²SCAN's, and its conduction-band bottom 0.13 eV above r²SCAN's, whose gap is 2.06 eV with the supercell's settings. Unless it is said below, a deep level stays put while those edges move, so its depth changes by that edge's shift.", "It isn't known whether the defect can turn negative.", "At a charge of +1, it has 4 S at 2.29 Å, where Mg had 4 S at 2.43 Å. At a charge of 0 the defect has the localised electron. 39% of its orbital is on one Ga, with 42% in all on four S nearby. The Ga's 4 bonds to S, of 2.28 to 2.38 Å, lengthen by between 0.14 and 0.26 Å.", "At a charge of −1 it or the atoms near it can rearrange, but the best such structure that was found misses being stable by 0.09 eV where it comes nearest: it has 4 S at 2.25 to 2.50 Å and 1 Ga at 2.61 Å, where Mg had 4 S at 2.43 Å, and lies 0.4 Å off the site, and one Ga atom has moved 1.3 Å towards the defect's site.", "These energies put the crystal 38 meV per atom above its competing phases of other formulas, so it is taken as level with them, which narrows the chemical potentials' range or fixes them.", "The following capture's numbers are only for information, and aren't settled, since the energy of one of its two charges isn't. At a charge of 0 the defect can capture a hole from the valence-band top, which frees 2.51 eV. The atoms then move, by 2.8 amu^½ Å in mass-weighted distance, and give 0.73 eV to phonons, so the emission peaks at 1.78 eV. Of that relaxation, 0.10 eV is the correction for the cell's size, mostly for the ions' polarisation beyond it. The motion and its forces are only those within the cell. By the forces that set off that motion, the phonons' mean energy is 32 meV, and so the Huang–Rhys factor is 23. That makes the band 0.36 eV wide at half its height in the cold, and 0.49 eV at 300 K. The two states' parabolas cross 1.1 eV up, which is the classical barrier to capture without light. Any error in HSE06's gap passes into these energies.", "At a charge of 0 the electron is loosely trapped. In our tests such ones came out up to 1.1 eV deeper than in HSE06, so that charge's energy and levels aren't settled.", "These numbers aren't settled, and are only for information. With the Fermi level at the valence-band top, the formation energy came out at 1.13 eV at a charge of 0. A localised carrier's energy is from an orbital of the distorted cell without it, and moves with its band edge from r²SCAN to HSE06. Counted from the valence-band top, the runs put the level (+1/0) at 2.51 eV.", "With the Fermi level less than 1.39 eV above the valence-band top its energy is below zero, so it would form until it had pushed the Fermi level back.", "Only the nearest neighbours are listed, so longer bonds may be left out. HSE06 often makes so wide a gap too narrow, by a few tenths of an eV or, in the widest, by over 2 eV, so levels may lie further from one edge or both than is given, and one just inside the true gap may be missed. The edges' error also passes into the formation energies of charged states, and of those with a shallow or localised carrier."]}, "run_times": {"this_property": ["Our DFT code, r²SCAN single point (8 atoms, 75 k-points): 9 s on 4 vCPUs (Intel Xeon Platinum 8124M).", "Our DFT code, HSE06 single point with band energies (8 atoms, 75 k-points, bands at 2 k-points): 36 s on 16 vCPUs (AMD EPYC).", "Our DFT code, r²SCAN single point with band energies (8 atoms, 147 k-points, bands at 4 k-points): 6 s on 4 vCPUs (Intel Xeon 6975P-C).", "Our DFT code, r²SCAN DFPT Γ-point phonons, permittivity and Born charges with their ground state (8 atoms, 5×5×5 k-mesh, further k-points of its own for the field's response): 28 s on 16 vCPUs (AMD EPYC).", "pydefect, finite-size charge corrections, 14 runs: 2 to 3 s each on 4 vCPUs (AMD EPYC), summing to 32 s.", "Its runs, timed or not, include those on the perfect crystal, and any on an element, but not those behind its hull of competing phases."]}}